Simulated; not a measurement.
{"formula": "Ac2MnFeO6", "space_group": "Cmmm", "property": "relaxed structure and formation energy", "method": {"name": "r²SCAN+U (U = 1.7 eV on Mn and 2.5 eV on Fe)", "program": "dft", "known_error": "On oxides and halides with a U in our tests, it missed measured formation enthalpies by 0.03 eV per atom and volumes by 1% on average."}, "notes": ["A learned potential took the relaxation's first steps, and DFT finished it. No distortion of lower symmetry was looked for, except any that an order of spins or orbitals brings, so the crystal may be unstable against one.", "The values with spin–orbit coupling rest on a further run, with no atom moved and the spins started along c. All the others leave it out.", "The hull is built from a list of measured and predicted phases of these elements, in the same method. Most of those were relaxed by a learned potential and then loosely by DFT, which in a few left the potential's cell as it was.", "The energies of the metals with a U, and of O₂, F₂ and Cl₂, each have a shift that is fitted to measured formation enthalpies.", "A label such as O1 counts that element's sites, in the structure's order.", "The formation energy is relative to Mn's fitted energy, Fe's fitted energy, fcc Ac and O₂'s fitted energy.", "Our list of phases has no other structure of this formula, so none was compared.", "Actinium has no stable isotope, so this crystal is radioactive.", "Its gap is called direct or indirect in the zone of the magnetic cell, which is twice as large as the crystal's primitive cell and folds its bands.", "In our tests on oxides, the gap in r²SCAN with a U missed measured ones by 0.5 eV on average, and was about as often too wide as too narrow.", "r²SCAN+U can choose the wrong magnetic order, or give one to a crystal that really has none.", "With a U, an order of the d orbitals can distort a crystal far more than it really does."], "caution": "Some of these results are doubtful; see the notes after them.", "structure": {"cell": {"a": 7.813, "b": 8.141, "c": 3.959}, "sites": [["Mn", "2a", 0, 0, 0], ["Fe", "2b", 0.5, 0, 0], ["Ac", "4f", 0.25, 0.25, 0.5], ["O", "2c", 0.5, 0, 0.5], ["O", "2d", 0, 0, 0.5], ["O", "4g", 0.243, 0, 0], ["O", "4i", 0, 0.2572, 0]], "relaxed_in": "r²SCAN+U (U = 1.7 eV on Mn and 2.5 eV on Fe)", "before_relaxation": {"source": "a calculated one from the Alexandria database", "space_group": "P4/mmm", "cell": {"a": 5.674, "c": 4.016}, "sites": [["Mn", "1a", 0, 0, 0], ["Fe", "1c", 0.5, 0.5, 0], ["Ac", "2e", 0, 0.5, 0.5], ["O", "1b", 0, 0, 0.5], ["O", "1d", 0.5, 0.5, 0.5], ["O", "4j", 0.2525, 0.2525, 0]]}}, "values": {"formation_energy_eV_per_atom": -2.902, "energy_above_hull_meV_per_atom": 33, "band_gap_eV": 1.02, "gap_is_direct": false, "least_direct_gap_eV": 1.5, "density_g_per_cm3": 8.71, "volume_Å3_per_atom": 12.59, "magnetic_order": "antiferromagnetic", "kind_of_order_is_decided_in_this_method": true, "net_moment_μB_per_formula_unit": 0.0, "formation_energy_with_spin_orbit_eV_per_atom": -2.896, "band_gap_with_spin_orbit_eV": 1.02, "dimensions_of_bonding": 3, "is_polar": false, "nearest_neighbours_Å": {"Mn–O": 1.9, "Fe–O": 1.98, "Ac–O": 2.78}, "neighbours": {"Mn": "6 O (2 at 1.90, 2 at 1.98 and 2 at 2.09 Å) [MnO₆ octahedron, uneven bonds]", "Fe": "6 O (4 at 1.98 and 2 at 2.01 Å) [FeO₆ octahedron]", "Ac": "12 O (4 at 2.78, 4 at 2.82 and 4 at 2.84 Å) [AcO₁₂ cuboctahedron]", "O1": "2 Fe at 1.98 Å (180° apart) and 4 Ac at 2.82 Å", "O2": "2 Mn at 1.98 Å (180° apart) and 4 Ac at 2.82 Å", "O3 and O4": "1 Mn at 1.90 to 2.09 Å, 1 Fe at 1.98 to 2.01 Å (Mn–O–Fe 180°) and 4 Ac at 2.78 to 2.84 Å"}, "shortest_distances_of_other_pairs_Å": {"Mn–Ac": 3.45, "Fe–Ac": 3.45, "Mn–Fe": 3.91, "Ac–Ac": 3.91, "Mn–Mn": 3.96, "Fe–Fe": 3.96}, "lowest_mixture_of_other_formulas": [{"formula": "AcFeO3", "space_group": "R-3c", "share_of_atoms": 0.5, "formation_energy_eV_per_atom": -2.849, "structure_is_by_analogy": true}, {"formula": "AcMnO3", "space_group": "R-3c", "share_of_atoms": 0.5, "formation_energy_eV_per_atom": -3.02, "structure_is_by_analogy": true}], "energy_above_that_mixture_meV_per_atom": 33}, "notes_on_the_results": {"notes": ["The crystal's relaxation began in space group P4/mmm with 10 atoms in the primitive cell, and didn't keep that symmetry.", "Through its 6 O, Mn shares faces with 8 Ac, and corners with 2 Mn (Mn–O–Mn 180°) and 4 Fe. Through its 6 O, Fe shares faces with 8 Ac, and corners with 4 Mn and 2 Fe (Fe–O–Fe 180°). Through its 12 O, Ac shares faces with 4 Mn, 4 Fe and 6 Ac, and corners with 12 Ac.", "Against the structure on which the magnetic orders were first compared, the lowest one's relaxation strains the crystal by up to 3.6% and shifts atoms by up to 0.10 Å.", "Occupations of the d shells' natural orbitals, out of 1 for each spin, with U = 2.5 eV on Fe and 1.7 eV on Mn: Mn, majority 0.99 × 3, 0.97, 0.46 and minority 0.24, 0.18, 0.09, 0.08, 0.07; Fe, majority 1.00 × 3, 0.99, 0.98 and minority 0.32, 0.25, 0.10 × 2, 0.09.", "The electrons with a U may settle in several states, and this is the lowest that a search found in this cell. The orbitals with a U have less symmetry than the starting structure, and the atoms were free to follow."]}, "run_times": {"relaxation_and_ground_state": ["The learned potential PET-OMat, first guess at the structure, which DFT may not use (10 atoms): 7 s on 4 vCPUs (Intel Xeon).", "r²SCAN+U single point, 23 runs (spin-polarised): from 29 s (20 atoms, 3×3×3 k-mesh, light settings) to 87 s (10 atoms, 72 k-points) on 4 vCPUs (Intel Xeon), summing to 20 min.", "r²SCAN+U single point, 6 runs (spin-polarised): from 28 s (20 atoms, 192 k-points) to 1.7 min (40 atoms, 36 k-points, light settings) on 16 vCPUs (Intel Xeon), summing to 5.7 min.", "r²SCAN+U search for the lowest filling of the orbitals, 3 runs (spin-polarised, light settings): from 28 s (20 atoms, 16 k-points) to 2.5 min (10 atoms, 24 k-points) on 4 vCPUs (Intel Xeon), summing to 4.8 min.", "r²SCAN+U relaxation, 8 runs (spin-polarised): from 58 s (20 atoms, 80 k-points, 2 steps) to 54 min (40 atoms, 96 k-points, 20 steps) on 16 vCPUs, summing to 72 min.", "r²SCAN+U relaxation, unconverged (20 atoms, 80 k-points, spin-polarised, 30 steps): 15 min on 16 vCPUs (Intel Xeon).", "r²SCAN+U single point with band energies, 4 runs (20 atoms, 192 k-points, spin-polarised): from 32 s (bands at 54 k-points) to 45 s (bands at 53 k-points) on 16 vCPUs (Intel Xeon), summing to 2.7 min.", "r²SCAN+U single point with band energies (20 atoms, 3×3×3 k-mesh, bands at 12 k-points, spin-polarised): 58 s on 4 vCPUs (Intel Xeon).", "r²SCAN+U+SOC single point with band energies (20 atoms, 3×3×3 k-mesh, bands at 12 k-points): 2.0 min on 16 vCPUs (Intel Xeon).", "Together these used 28 vCPU-hours."]}}